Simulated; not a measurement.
{"formula": "Ba3Sb2O6", "space_group": "P-1", "property": "electronic permittivity and Born charges", "method": {"name": "HSE06 perturbation theory, with the ions held, on the structure from r²SCAN", "program": "dft", "known_error": "In our tests of HSE06 on 19 crystals without moments, the electronic permittivity was typically 2% from the measured one, and at worst 35% too low."}, "notes": ["The indices and the reflectance, at normal incidence, hold well below the gap and above the vibrations, and the polarisability is by Clausius and Mossotti's relation. A single permittivity is a mean over directions, and the single index and the reflectance follow from the mean electronic permittivity. The principal indices are listed lowest first, and the birefringence is their spread.", "Tensors have x along a and y in the plane of a and b, and a Born tensor is that of the atom at its site's listed position, with a row for each direction of the field. An element's sites are numbered in the structure's order.", "The structure's stability wasn't tested in HSE06.", "The values leave out spin–orbit coupling.", "The remaining notes are on the crystal's structure and ground state.", "The gap in r²SCAN is typically 20 to 30% too narrow, by our tests."], "values": {"electronic_permittivity": 3.67, "refractive_index": 1.92, "principal_refractive_indices": [1.884, 1.927, 1.937], "birefringence": 0.053, "reflectance_below_the_gap": 0.099, "electronic_polarisability_Å3_per_formula_unit": 25.2, "electronic_permittivity_tensor": [[3.75, 0.01, 0.02], [0.01, 3.72, 0.02], [0.02, 0.02, 3.55]], "born_charges_e": [{"site": "Ba1", "mean": 3.0, "tensor": [[2.83, -0.16, 0.11], [0.3, 3.01, 0.06], [-0.06, 0.13, 3.16]]}, {"site": "Ba2", "mean": 2.62, "tensor": [[2.47, 0.12, -0.08], [0.07, 2.73, -0.02], [0.08, -0.09, 2.65]]}, {"site": "Ba3", "mean": 2.8, "tensor": [[2.85, 0.03, 0.13], [0.06, 2.77, 0.17], [0.04, 0.16, 2.78]]}, {"site": "Ba4", "mean": 2.92, "tensor": [[3.14, -0.04, -0.05], [-0.05, 3.19, -0.24], [-0.06, -0.11, 2.43]]}, {"site": "Ba5", "mean": 2.7, "tensor": [[2.54, -0.04, -0.02], [-0.14, 2.72, 0.33], [-0.01, 0.18, 2.85]]}, {"site": "Sb1", "mean": 2.39, "tensor": [[2.57, -0.02, -0.03], [0.06, 2.36, -0.2], [0.05, -0.3, 2.24]]}, {"site": "Sb2", "mean": 2.47, "tensor": [[2.53, 0.07, 0.2], [0.06, 2.78, -0.14], [0, -0.16, 2.1]]}, {"site": "Sb3", "mean": 2.15, "tensor": [[2.33, 0.12, 0.07], [0.12, 2.05, -0.31], [0.07, -0.31, 2.07]]}, {"site": "O1", "mean": -2.23, "tensor": [[-2.57, -0.25, 0.7], [-0.24, -1.92, 0.48], [0.33, 0.23, -2.18]]}, {"site": "O2", "mean": -2.15, "tensor": [[-1.53, -0.05, -0.03], [-0.05, -1.86, 0.69], [-0.05, 0.23, -3.07]]}, {"site": "O3", "mean": -2.16, "tensor": [[-2.82, 0.81, 0.28], [0.37, -1.92, -0.12], [-0.06, -0.01, -1.74]]}, {"site": "O4", "mean": -2.19, "tensor": [[-2.52, 0.75, 0.32], [0.49, -2.39, -0.23], [0, -0.02, -1.65]]}, {"site": "O5", "mean": -2.19, "tensor": [[-2.55, -0.82, -0.18], [-0.62, -2.38, -0.11], [0.1, 0.1, -1.65]]}, {"site": "O6", "mean": -2.17, "tensor": [[-1.37, -0.17, -0.19], [-0.18, -3.14, -1.1], [-0.09, -0.58, -2.01]]}, {"site": "O7", "mean": -2.02, "tensor": [[-1.68, 0.06, -0.45], [0.14, -1.77, 0.51], [-0.36, 0.12, -2.6]]}, {"site": "O8", "mean": -2.31, "tensor": [[-2.79, 0.45, -0.73], [0.47, -2.06, 0.41], [-0.27, 0.17, -2.08]]}, {"site": "O9", "mean": -2.14, "tensor": [[-2.02, -0.95, 0.01], [-0.72, -2.68, -0.14], [0.25, 0.31, -1.72]]}]}, "structure": {"cell": {"a": 6.166, "b": 9.799, "c": 12.159, "alpha": 105.02, "beta": 90.39, "gamma": 107.98}, "sites": [["Ba", "1a", 0, 0, 0], ["Ba", "2i", 0.1498, 0.2753, 0.7886], ["Ba", "2i", 0.2201, 0.3971, 0.2041], ["Ba", "2i", 0.3893, 0.7895, 0.4392], ["Ba", "2i", 0.4866, 0.966, 0.7996], ["Sb", "2i", 0.0453, 0.0986, 0.3777], ["Sb", "2i", 0.2387, 0.4956, 0.583], ["Sb", "2i", 0.3167, 0.6644, 0.9936], ["O", "2i", 0.0102, 0.5654, 0.3223], ["O", "2i", 0.0276, 0.1108, 0.22], ["O", "2i", 0.0664, 0.7487, 0.012], ["O", "2i", 0.2056, 0.9514, 0.3455], ["O", "2i", 0.2663, 0.0384, 0.6386], ["O", "2i", 0.3776, 0.7082, 0.6556], ["O", "2i", 0.3907, 0.68, 0.1516], ["O", "2i", 0.4353, 0.4184, 0.6584], ["O", "2i", 0.4365, 0.1616, 0.0205]], "relaxed_in": "r²SCAN", "starting_structure": "a measured one from the Crystallography Open Database"}, "ground_state": {"method": "r²SCAN", "program": "dft", "energy_above_hull_meV_per_atom": 0, "magnetic_order": "none"}, "run_times": {"this_property": ["HSE06 single point (33 atoms, 6 k-points): 30 s on 16 vCPUs (AMD EPYC).", "HSE06 DFPT permittivity and Born charges with their ground state (33 atoms, 6 k-points, further k-points of its own for the field's response): 2.9 min on 32 vCPUs (AMD EPYC).", "Together these used 1.7 vCPU-hours."]}}